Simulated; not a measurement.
{"formula": "YMnFeP2", "space_group": "I-4m2", "property": "orbital make-up of the electronic states", "method": {"name": "r²SCAN, with Löwdin's projections of the states", "program": "our DFT code", "known_error": "In our tests on 61 crystals, our DFT code and VASP agreed within 0.05 eV on a centre and 1 point on a share nine times in ten, but another choice of orbitals often changes a share by 10 to 60% of itself, and typically moves a centre by 0.1 eV, or by 0.3 for an early metal's d and 0.7 for a metal's p."}, "notes": ["Our DFT code projects the states on free atoms' orbitals, made orthogonal by Löwdin's method, and our own script averages over energy, so counts and shares are approximate.", "A shell's centre is the mean energy of the middle 80% of its filled states, over all its element's atoms, and its marks are the means around their 10% and 90% points. Its count includes its share of the bonds, so a formally empty shell has one too.", "Energies are from the Fermi level, and states are counted down to −12 eV, or −17 for Y 4d and P 3p. A shell may have gaps between its marks, so its centre is a mean and needn't be a level. Weight in a distant band can pull a mark far out, and the centre too.", "Densities of states are of both spins, and are converged to about 5%, except beside narrow peaks and in dips. Those at the Fermi level are averaged over about 0.1 eV, so beside a steep edge they take in its tail.", "The rest of the states lies in shells that aren't named, such as most elements' outer s, or in no orbital, as between the atoms. Most metals' empty p shells aren't projected on, so their neighbours' counts and shares take in part of that weight.", "The d shell of Y is wide enough to take in part of the neighbours' states, so its weight in the filled states and at the Fermi level can be too high.", "The remaining notes are on the crystal's structure and ground state.", "r²SCAN puts the magnetic metals Cr, Fe and Co too low in energy beside many of their compounds, so one that has been made can seem unstable, most of all where that element is among its competing phases.", "r²SCAN can give a metal moments that are too large, or that the real one lacks, and can choose the wrong order."], "caution": "The crystal's structure or ground state is in some doubt; see the notes after the results.", "structure": {"cell": {"a": 3.857, "c": 9.993}, "sites": [["Y", "2a", 0, 0, 0], ["Mn", "2c", 0, 0.5, 0.25], ["Fe", "2d", 0, 0.5, 0.75], ["P", "4e", 0, 0, 0.3739]], "relaxed_in": "r²SCAN", "starting_structure": "a calculated one from the Alexandria database"}, "values": {"filled_shells": {"Y 4d": {"electrons_per_atom": 2.3, "centre_eV": null, "lower_mark_eV": null, "upper_mark_eV": -0.6}, "Mn 3d": {"electrons_per_atom": 5.9, "centre_eV": -2.66, "lower_mark_eV": -5.3, "upper_mark_eV": -0.7}, "Fe 3d": {"electrons_per_atom": 6.9, "centre_eV": -2.57, "lower_mark_eV": -5.1, "upper_mark_eV": -0.7}, "P 3p": {"electrons_per_atom": 3.8, "centre_eV": -5.02, "lower_mark_eV": -7.0, "upper_mark_eV": -2.3}}, "states_at_the_fermi_level_per_eV_per_atom": 0.31, "mean_states_per_eV_per_atom_in_ranges_from_the_fermi_level": {"−1.5 to 0 eV": 0.66, "−0.3 to 0 eV": 0.29, "0 to 0.3 eV": 0.48, "0 to 1.5 eV": 0.66}, "shares_at_the_fermi_level_percent": {"Fe 3d": 30, "Mn 3d": 30, "Y 4d": 18, "P 3p": 12, "the rest": 11}, "states_at_the_fermi_level_per_eV_per_atom_of_its_element": {"Y 4d": 0.28, "Mn 3d": 0.46, "Fe 3d": 0.46, "P 3p": 0.091}}, "ground_state": {"method": "r²SCAN", "program": "our DFT code", "energy_above_hull_meV_per_atom": 176, "magnetic_order": "antiferromagnetic"}, "notes_on_the_results": {"notes": ["Part of Y 4d lies far down, among the s bands, which pull its lower mark down to −10.1 eV, and can pull its centre too, which comes out at −3.47 eV, so neither is given as a value.", "Within 1.5 eV of the Fermi level the density of states, per eV and atom and averaged over about 0.1 eV, is highest (0.91) at +0.90 eV. Within 1.5 eV of the Fermi level it is lowest (0.24) at −0.10 eV.", "The remaining notes are on the crystal's structure and ground state.", "In its magnetic order, a distortion strains the crystal by up to 1.2%, which is averaged out in the structure that is given."]}, "run_times": {"this_property": ["Our DFT code, r²SCAN single point with density of states (10 atoms, 448 k-points, 2,352-point k-mesh for the density of states, spin-polarised): 1.7 min on 16 vCPUs (AMD EPYC)."]}}